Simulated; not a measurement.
{"formula": "RbAg2PSe4", "space_group": "I222", "property": "refractive index and optical absorption", "method": {"name": "r²SCAN+rVV10 by independent particles, moved to HSE06's gap, without excitons, local fields, phonons or spin–orbit coupling", "program": "dft", "known_error": "In our tests on 54 crystals with direct gaps over 1.2 eV, it missed the refractive index measured below the gap by 3% on average, while Abbe numbers were about a quarter too high, and absorption near the edge was often only half the measured."}, "notes": ["Local fields, which are strong in a molecule or a molecular ion, would lower the index most along its bonds, and can halve the birefringence.", "The onsets share the error of HSE06's gap. In our tests on 80 compounds of Cu or Ag, HSE06 missed the measured gap by 0.35 eV on average, and was usually too narrow.", "Coordinates of k are in the reciprocal axes of the conventional cell.", "The remaining notes are on the crystal's structure and ground state.", "r²SCAN+rVV10 puts Cu's and Ag's filled d levels too high, so such a compound's gap is typically 0.6 to 1.1 eV too narrow, and can close."], "caution": "Some of these results are doubtful; see the notes after them.", "values": {"refractive_index_at_long_wavelengths": 2.5, "electronic_permittivity": 6.24, "refractive_index_at_589_nm": 2.72, "refractive_index_at_589_nm_by_polarisation": {"along a": 2.78, "along b": 2.8, "along c": 2.59}, "birefringence_at_long_wavelengths": 0.171, "birefringence_at_589_nm": 0.21, "abbe_number": null, "onset_of_direct_absorption_at_1_per_μm_eV": 2.49, "onset_above_band_gap_eV": 1.19, "onset_of_direct_absorption_at_10_per_μm_eV": 3.01, "direct_absorption_at_589_nm_per_μm": 0.28, "efficiency_of_an_ideal_solar_cell_0.5_μm_thick_by_direct_absorption_percent": 9.2}, "structure": {"cell": {"a": 6.875, "b": 7.267, "c": 8.43}, "sites": [["Rb", "2a", 0, 0, 0], ["Ag", "4j", 0, 0.5, 0.187], ["P", "2c", 0, 0, 0.5], ["Se", "8k", 0.1837, 0.1841, 0.3524]], "relaxed_in": "r²SCAN+rVV10", "starting_structure": "a calculated one from the Alexandria database"}, "ground_state": {"method": "r²SCAN+rVV10", "program": "dft", "energy_above_hull_meV_per_atom": 13, "magnetic_order": "none"}, "notes_on_the_results": {"notes": ["Every transition is moved up by 0.60 eV, which makes the least direct gap 1.30 eV, as in HSE06. That is also its band gap.", "The transition across r²SCAN+rVV10's least direct gap, at the zone-boundary point k = (0, 0, 1), is forbidden or nearly so: its Kane energy 2|p|²/m is under 0.01 eV. The first transition at that point whose mean Kane energy is 1 eV or more lies 1.61 eV higher.", "Direct absorption that is under 1 per μm, but can still matter in a thick piece, begins at the least direct gap of 1.30 eV.", "Some polarisation reaches 1 per μm at 2.47 eV, and at 2.56 eV all of them do, a spread of 0.09 eV. By axis, it is first reached at 2.51 eV along a, 2.47 eV along b and 2.56 eV along c.", "Up to 8 eV, the mean ε₂, smoothed by 0.1 eV, has peaks of 8.2 at 4.1 eV and 9.0 at 5.2 eV.", "Light of 589 nm lies above the direct gap, so the index there is the real part of a complex one, which we haven't tested and which can change fast with the wavelength. The mean index rises by 0.2486 from 656 to 486 nm, for an Abbe number of 6.9, which doesn't count, since the crystal absorbs at or near those wavelengths.", "Sunlight (AM1.5G) offers 35.9 mA/cm² above the band gap of 1.30 eV, of which a film 500 nm thick on a mirror, with no reflection at its front, absorbs 10.3. With only the radiative loss of a perfect absorber with that gap, a film's efficiency would be 9.2%."]}, "run_times": {"this_property": ["HSE06 single point with band energies (8 atoms, 4×4×4 k-mesh, bands at 1 k-point): 20 s on 16 vCPUs (Intel Xeon).", "r²SCAN+rVV10 single point with independent-particle optics (8 atoms, 192 k-points, 48-point k-mesh for the optics, 97 bands, k·p interpolation between the k-points): 65 s on 4 vCPUs (Intel Xeon).", "r²SCAN+rVV10 single point with independent-particle optics (8 atoms, 192 k-points, 1 k-point for the optics, 13 empty bands): 49 s on 4 vCPUs (Intel Xeon).", "Together these used 13 vCPU-minutes."]}}